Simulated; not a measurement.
{"formula": "La5Mg4Ga", "space_group": "P4/mmm", "property": "orbital make-up of the electronic states", "method": {"name": "r²SCAN, with Löwdin's projections of the states", "program": "our DFT code", "known_error": "In our tests on 61 crystals, our DFT code and VASP agreed within 0.05 eV on a centre and 1 point on a share nine times in ten, but another choice of orbitals often changes a share by 10 to 60% of itself, and typically moves a centre by 0.1 eV, or by 0.3 for an early metal's d and 0.7 for a metal's p."}, "notes": ["Our DFT code projects the states on free atoms' orbitals, made orthogonal by Löwdin's method, and our own script averages over energy, so counts and shares are approximate.", "A shell's centre is the mean energy of the middle 80% of its filled states, over all its element's atoms, and its marks are the means around their 10% and 90% points. Its count includes its share of the bonds, so a formally empty shell has one too.", "Energies are from the Fermi level, and states are counted down to −12 eV, or −17 for La 5d, Ga 4s and Ga 4p. A shell may have gaps between its marks, so its centre is a mean and needn't be a level. Weight in a distant band can pull a mark far out, and the centre too.", "Densities of states are of both spins, and are converged to about 5%, except beside narrow peaks and in dips. Those at the Fermi level are averaged over about 0.1 eV, so beside a steep edge they take in its tail.", "The rest of the states lies in shells that aren't named, such as most elements' outer s, or in no orbital, as between the atoms. Most metals' empty p shells aren't projected on, so their neighbours' counts and shares take in part of that weight.", "The d shell of La is wide enough to take in part of the neighbours' states, so its weight in the filled states and at the Fermi level can be too high.", "The f shell of La is empty in the free atom, so its count is mixed in from other states, and its weight in the filled states and at the Fermi level depends much on the projection."], "caution": "The crystal's structure or ground state is in some doubt; see the notes after the results.", "values": {"filled_shells": {"La 5d": {"electrons_per_atom": 2.6, "centre_eV": -1.2, "lower_mark_eV": -3.0, "upper_mark_eV": -0.2}, "La 4f": {"electrons_per_atom": 0.1, "centre_eV": -0.71, "lower_mark_eV": -2.1, "upper_mark_eV": -0.1}, "Ga 4s": {"electrons_per_atom": 1.2, "centre_eV": -5.97, "lower_mark_eV": -6.6, "upper_mark_eV": -4.6}, "Ga 4p": {"electrons_per_atom": 2.0, "centre_eV": -1.48, "lower_mark_eV": -2.8, "upper_mark_eV": -0.4}}, "states_at_the_fermi_level_per_eV_per_atom": 0.81, "mean_states_per_eV_per_atom_in_ranges_from_the_fermi_level": {"−1.5 to 0 eV": 0.89, "−0.3 to 0 eV": 0.97, "0 to 0.3 eV": 0.93, "0 to 1.5 eV": 1.06}, "shares_at_the_fermi_level_percent": {"La 5d": 68, "La 4f": 7, "Ga 4p": 7, "the rest": 19}, "states_at_the_fermi_level_per_eV_per_atom_of_its_element": {"La 5d": 1.1, "La 4f": 0.11, "Ga 4s": 0.035, "Ga 4p": 0.53}}, "structure": {"cell": {"a": 3.906, "c": 20.061}, "sites": [["La", "1a", 0, 0, 0], ["La", "2g", 0, 0, 0.2048], ["La", "2g", 0, 0, 0.4133], ["Mg", "2h", 0.5, 0.5, 0.1023], ["Mg", "2h", 0.5, 0.5, 0.3057], ["Ga", "1d", 0.5, 0.5, 0.5]], "relaxed_in": "r²SCAN", "starting_structure": "a calculated one from the Alexandria database"}, "ground_state": {"method": "r²SCAN", "program": "our DFT code", "energy_above_hull_meV_per_atom": 23, "magnetic_order": "ferrimagnetic", "kind_of_order_is_decided_in_this_method": false}, "notes_on_the_results": {"notes": ["Within 1.5 eV of the Fermi level the density of states, per eV and atom and averaged over about 0.1 eV, is highest (1.58) at the upper end of that range. Within 1.5 eV of the Fermi level it is lowest (0.62) at the lower end of that range.", "The remaining notes are on the crystal's structure and ground state.", "The magnetic order is undecided, since a rougher run with opposed spins, which are slight within the atomic spheres, ended near or below parallel spins and wasn't followed up. DFT often gives a metal weak moments that the real one lacks, so this one's may not be real."]}, "run_times": {"this_property": ["Our DFT code, r²SCAN single point with density of states (10 atoms, 243 k-points, 1,156-point k-mesh for the density of states, spin-polarised): 51 s on 16 vCPUs (AMD EPYC)."]}}